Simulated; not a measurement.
{"formula": "ScIrO4", "space_group": "P2_1/c", "property": "effective masses", "method": {"name": "r²SCAN without spin–orbit coupling or phonons, as the bare bands' conductivity masses, averaged over each edge's carriers at 300 K", "program": "The DFT code and BoltzTraP2 26.3.1", "known_error": "We have no test on magnets or on bands as narrow as its holes', whose masses depend strongly on the functional, and whose real carriers often hop as small polarons."}, "notes": ["A carrier's mass is the harmonic mean over directions.", "The distance to the next band is the least at one k-point, among the states within 0.1 eV of the edge.", "The moments are held in their order, which a real crystal may have lost at 300 K. Another order, even of nearly the same energy, can halve or double a heavy mass.", "Coordinates of k are in the reciprocal axes of the conventional cell.", "The remaining notes are on the crystal's structure and ground state.", "The ground state's two gaps alone don't show whether spin–orbit coupling has inverted the bands.", "With spin–orbit coupling a gap in r²SCAN is usually too narrow, unless the bands are inverted, so it needn't be nearer the real one than the gap without.", "The magnetic orders were compared without spin–orbit coupling, which is strong on Ir, and can change which is lowest.", "r²SCAN can choose the wrong magnetic order, or give one to a crystal that really has none."], "caution": "Some of these results are doubtful; see the notes after them.", "values": {"electron_mass_mₑ": 2.4, "electron_masses_by_direction_mₑ": {"at 14° from c": 1.3, "at 14° from the normal to the bc plane": 3.5, "along b": 5.6}, "electron_density_of_states_mass_mₑ": 3.5, "effective_density_of_conduction_states_at_300_K_per_cm3": 1.6e+20, "conduction_bottom_at": "zone-boundary point k = (0, 0, 0.5)", "distance_to_the_next_conduction_band_of_its_spin_eV": 0.0, "hole_mass_mₑ": 4.8, "hole_masses_by_direction_mₑ": {"at 5° from c": 3.1, "along b": 5.2, "at 5° from the normal to the bc plane": 9.1}, "hole_density_of_states_mass_mₑ": 11, "effective_density_of_valence_states_at_300_K_per_cm3": 8.9e+20, "valence_top_at": "zone-boundary point k = (0.5, 0, −0.5)", "distance_to_the_next_valence_band_of_its_spin_eV": 0.0}, "structure": {"cell": {"a": 7.371, "b": 5.149, "c": 7.178, "beta": 100.23}, "sites": [["Sc", "4e", 0.1594, 0.241, 0.3578], ["Ir", "4e", 0.333, 0.7429, 0.1952], ["O", "4e", 0.0955, 0.5668, 0.1904], ["O", "4e", 0.2017, 0.0574, 0.1034], ["O", "4e", 0.3247, 0.5992, 0.9416], ["O", "4e", 0.4339, 0.0917, 0.8088]], "relaxed_in": "r²SCAN", "starting_structure": "a calculated one from the Alexandria database"}, "ground_state": {"method": "r²SCAN", "program": "dft", "energy_above_hull_meV_per_atom": 29, "magnetic_order": "antiferromagnetic"}, "notes_on_the_results": {"notes": ["Spin–orbit coupling, which is left out, takes much of r²SCAN's gap, so the real masses may be far from these, and even several times lighter.", "HSE06 puts the valence top near k = (0.42, 0.25, 0.33), so the holes' masses may differ from these.", "The gap of these bands, 0.25 eV, is well under HSE06's, 1.20, but HSE06 can overstate the gaps of such compounds, so either may be the nearer.", "The real crystal may be a metal, without these band edges.", "The remaining notes are on the crystal's structure and ground state.", "Without a U, the gap in r²SCAN of a compound with moments on an open d shell can be several times too narrow.", "By the formula's charges, its Ir has four 5d electrons, and in an octahedron spin–orbit coupling usually leaves such an ion with no moment (J = 0). So the real crystal may well have no moments on Ir, and no order of them. In our tests K₂OsBr₆ and Ba₂YIrO₆ kept their moments even with the coupling, though both are really non-magnetic (Warzanowski et al., doi:10.1103/PhysRevB.108.125120, 2023; and Hammerath et al., arXiv:1707.06027, 2017)."]}, "run_times": {"this_property": ["r²SCAN single point with band energies, 6 runs (24 atoms, 144 k-points, spin-polarised): from 27 s (bands at 7 k-points) to 1.9 min (bands at 320 k-points) on 16 vCPUs (AMD EPYC), summing to 8.4 min.", "BoltzTraP2, band interpolation and Boltzmann transport (24 atoms, 14 bands, 583 irreducible k-points): 38 s on 4 vCPUs (AMD EPYC).", "Together these used 2.3 vCPU-hours."]}}